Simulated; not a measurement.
{"formula": "Mg3TeO6", "space_group": "R-3", "property": "point defect", "of": {"defect": "Mn on Mg's site"}, "method": {"name": "HSE06 supercell at one k-point, with the atoms held where r²SCAN left them after a search in PBEsol, and corrected for its size", "program": "VASP 6.6.1, with our DFT code for the band gap and the permittivities, and pydefect 0.10.1 for the correction", "known_error": "Twelve levels of V to Ni in five semiconductors, none an oxide or halide, lay 0.2 eV too near the valence band on average and up to 0.75."}, "notes": ["Charges from +3 to −3 were calculated, in a supercell of 80 atoms whose images lie 10.3 Å apart. There, at one mean-value k-point, away from Γ, VASP relaxed 41 defect structures with PBEsol, and then, with r²SCAN, the best at each charge that the defect held. A relaxation stops, often at its first step in the second functional, once it is predicted to gain under 4 meV more in the first or 8 meV in the second, and that gain is counted. One that runs out of steps may have up to 50 meV left. The size correction (after Kumagai and Oba) uses a static permittivity of 7.6 to 9.2 by axis.", "Only the nearest neighbours are listed, so longer bonds may be left out.", "The remaining notes are on the crystal's structure and ground state.", "The gap in r²SCAN is typically 20 to 30% too narrow, by our tests."], "caution": "Some of these results are doubtful; see the notes after them.", "values": {"host_band_gap_eV": 5.1, "stable_charges": [2, 1, 0], "transition_levels": [{"charges": "+2/+1", "above_valence_band_eV": 0.95, "below_conduction_band_eV": 4.15}, {"charges": "+1/0", "above_valence_band_eV": 2.24, "below_conduction_band_eV": 2.86}]}, "structure": {"cell": {"a": 8.6, "c": 10.323}, "sites": [["Mg", "18f", 0.0404, 0.2654, 0.2111], ["Te", "3a", 0, 0, 0], ["Te", "3b", 0, 0, 0.5], ["O", "18f", 0.025, 0.1857, 0.8844], ["O", "18f", 0.0291, 0.2017, 0.4006]], "relaxed_in": "r²SCAN", "starting_structure": "a calculated one from the Materials Project"}, "ground_state": {"method": "r²SCAN", "program": "our DFT code", "energy_above_hull_meV_per_atom": 0, "magnetic_order": "none"}, "notes_on_the_results": {"notes": ["VASP then ran HSE06 on five of the defect's structures and on the perfect cell, with the atoms held. Those are the states that were stable in r²SCAN or might become so, with any other spin that lay lowest in PBEsol but that neither of the two could hold, and the hybrid hasn't tested any other charge. The valence-band top is the perfect cell's highest level, moved by r²SCAN's step from its k-point to the true top, and the gap of 5.1 eV is HSE06's by our DFT code. These values leave out spin–orbit coupling, which hardly changes the ground state's gap.", "As the Fermi level rises through the gap, the defect's charge goes from +2 to +1, then 0. (+2/+1) lies 0.95 eV above the valence-band top and 4.15 eV below the conduction-band bottom. (+1/0) lies 2.24 eV above the valence-band top and 2.86 eV below the conduction-band bottom. No negative state was found to be stable in the gap (though the crossing (0/−2) lies only 0.05 eV inside the conduction band).", "Counting from the valence-band top, the study from r²SCAN's energies, in the same gap, has (+2/+1) at 1.61 eV; (+1/0) at 2.66 eV.", "At a charge of +2, with three unpaired electrons and 93% of the atoms' spin on one Mn, it has 6 O at 1.88 to 2.05 Å, where Mg had 6 O at 2.02 to 2.27 Å. At a charge of +1, with four unpaired electrons and 94% of the atoms' spin on one Mn, it has 6 O at 1.95 to 2.36 Å, where Mg had 6 O at 2.02 to 2.27 Å. At a charge of 0, with five unpaired electrons and 96% of the atoms' spin on one Mn, it has 6 O at 2.06 to 2.33 Å, where Mg had 6 O at 2.02 to 2.27 Å.", "In HSE06 some of the charge is in a band at a charge of −1, so that state is left out.", "At a charge of −1 at least one starting structure didn't settle, or rearranged the whole cell, and is left out. Where Mn has a partly filled d or f shell, its levels are less sure, since its structures and spins come from semilocal functionals, and a hybrid too can misplace such a shell.", "HSE06 often makes so wide a gap too narrow, by a few tenths of an eV or, in the widest, by over 2 eV, so levels may lie further from one edge or both than is given, and one just inside the true gap may be missed.", "The remaining notes are on the crystal's structure and ground state.", "Learned potentials relaxed some other structures of this formula and put them higher, and DFT didn't calculate them, so one may still be lower."]}, "run_times": {"this_property": ["Our DFT code, r²SCAN single point (20 atoms, 54 k-points): 5 s on 4 vCPUs (AMD EPYC 9R45).", "Our DFT code, HSE06 single point with band energies (20 atoms, 3×3×3 k-mesh, bands at 2 k-points): 34 s on 16 vCPUs (AMD EPYC).", "Our DFT code, r²SCAN single point with band energies (20 atoms, 108 k-points, bands at 4 k-points): 10 s on 4 vCPUs (AMD EPYC).", "Our DFT code, r²SCAN DFPT Γ-point phonons, permittivity and Born charges with their ground state (20 atoms, 54 k-points, further k-points of its own for the field's response): 30 s on 16 vCPUs (AMD EPYC).", "pydefect, finite-size charge corrections, 48 runs: 2 to 4 s each on 4 vCPUs, summing to 1.9 min.", "Its runs, timed or not, include those on the perfect crystal, and the semilocal search for the defect's structures."]}}